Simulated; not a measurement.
{"formula": "Mg14ZnGa", "space_group": "P-6m2", "property": "relaxed structure and formation energy", "method": {"name": "r²SCAN", "program": "dft", "known_error": "On alloys and other crystals with few anions or none in our tests, it missed measured formation enthalpies by 0.05 eV per atom and volumes by 1.5% on average. Its competing phases and elements may have used any of our builds. Put on one zero, their energies agreed within 0.13 meV per atom in nine of ten, but about one magnetic run in fifty ended in another state."}, "notes": ["A learned potential took the relaxation's first steps, and DFT finished it. No distortion of lower symmetry was looked for, except any that an order of spins or orbitals brings, so the crystal may be unstable against one.", "The hull is built from a list of measured and predicted phases of these elements, in the same method. Most of those were relaxed by a learned potential and then loosely by DFT, which in a few left the potential's cell as it was.", "The states at the Fermi level are averaged over about 0.1 eV.", "A label such as Mg1 counts that element's sites, in the structure's order.", "The formation energy is relative to hcp Mg, hcp Zn and α-Ga.", "The relaxed crystal is itself among the listed phases, one from the Materials Project."], "values": {"formation_energy_eV_per_atom": -0.011, "energy_above_hull_meV_per_atom": 36, "cohesive_energy_eV_per_atom": 1.78, "band_gap_eV": 0.0, "states_at_fermi_level_per_eV_per_atom": 0.36, "unenhanced_sommerfeld_coefficient_mJ_per_K2_per_mol_of_atoms": 0.85, "density_g_per_cm3": 2.32, "volume_Å3_per_atom": 21.31, "magnetic_order": "none", "dimensions_of_bonding": 3, "is_polar": false, "nearest_neighbours_Å": {"Mg–Mg": 3.07, "Mg–Zn": 3.07, "Mg–Ga": 3.09}, "neighbours": {"Mg1": "12 Mg (6 at 3.10 and 6 at 3.13 Å) [anticuboctahedron]", "Mg2": "10 Mg (6 at 3.10, 2 at 3.11 and 2 at 3.14 Å) and 2 Zn at 3.12 Å [anticuboctahedron]", "Mg3": "10 Mg (2 at 3.10, 6 at 3.12 and 2 at 3.13 Å) and 2 Ga at 3.12 Å [anticuboctahedron]", "Mg4": "1 Zn at 3.07 Å, 10 Mg at 3.07 to 3.18 Å and 1 Ga at 3.09 Å [anticuboctahedron]", "Zn": "12 Mg (6 at 3.07 and 6 at 3.12 Å) [anticuboctahedron]", "Ga": "12 Mg (6 at 3.09 and 6 at 3.12 Å) [anticuboctahedron]"}, "lowest_mixture_of_other_formulas": [{"formula": "Mg", "share_of_atoms": 0.688}, {"formula": "Mg5Ga2", "space_group": "Ibam", "share_of_atoms": 0.219, "formation_energy_eV_per_atom": -0.142, "structure_is_from": "the Materials Project"}, {"formula": "MgZn2", "space_group": "P6_3/mmc", "share_of_atoms": 0.094, "formation_energy_eV_per_atom": -0.165, "structure_is_from": "the Materials Project"}], "energy_above_that_mixture_meV_per_atom": 36}, "structure": {"cell": {"a": 6.25, "c": 10.077}, "sites": [["Mg", "2g", 0, 0, 0.2501], ["Mg", "3j", 0.8339, 0.1661, 0], ["Mg", "3k", 0.8337, 0.1663, 0.5], ["Mg", "6n", 0.4971, 0.5029, 0.2488], ["Zn", "1c", "1/3", "2/3", 0], ["Ga", "1d", "1/3", "2/3", 0.5]], "relaxed_in": "r²SCAN", "before_relaxation": {"source": "a calculated one from the Materials Project", "space_group": "P-6m2", "cell": {"a": 6.242, "c": 10.033}, "sites": [["Mg", "2g", 0, 0, 0.2497], ["Mg", "3j", 0.8338, 0.1662, 0], ["Mg", "3k", 0.8337, 0.1663, 0.5], ["Mg", "6n", 0.4971, 0.5029, 0.2487], ["Zn", "1c", "1/3", "2/3", 0], ["Ga", "1d", "1/3", "2/3", 0.5]]}}, "notes_on_the_results": {"notes": ["Another structure of this formula, one from the Materials Project in space group Amm2, lies 3 meV per atom above the crystal, which counts as a tie, and has nearly the same volume.", "No moments survive from a start with parallel spins."]}, "run_times": {"relaxation_and_ground_state": ["r²SCAN single point, 4 runs (16 atoms): from 13 s (48 k-points, spin-polarised) to 44 s (847 k-points) on 4 vCPUs, summing to 1.9 min.", "r²SCAN relaxation, 2 runs (16 atoms): 43 s (144 k-points, 5 steps) and 79 s (847 k-points, 4 steps) on 4 vCPUs (Intel Xeon 6975P-C).", "r²SCAN single point with band energies (16 atoms, 196 k-points, bands at 88 k-points): 67 s on 4 vCPUs (Intel Xeon Platinum 8488C).", "Together these used 20 vCPU-minutes."]}}